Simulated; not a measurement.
{"step": "N2* → 2 N*", "face": "Mo(321)", "about": "Part of a network of reactions for the thermal atomic layer deposition of Mo on itself. The slab was cut from the crystal at rev-vdW-DF2's lattice (a = 3.149 Å), and is 8.2 Å thick, with its lowest 45% of atoms held. It has narrow (110) terraces, between close-packed steps. In rev-vdW-DF2's tests of this slab with Cl, CO and an adatom, a finer k-mesh than the energies' moved an energy of adsorption by up to 0.02 eV (0.9%), a wider cell (where the site was the same) by 0.010 eV (0.5%), and more held layers by 0.007 eV (0.4%), where the percentages are of those energies' mean size.", "method": "Plane-wave PAW DFT in our DFT code. rev-vdW-DF2 made the structures and vibrations, from starts that learned potentials proposed, and r²SCAN+rVV10, optB88-vdW and RPBE are single points on those structures. optB88-vdW is close kin to rev-vdW-DF2, so their agreement shows little, and RPBE has no dispersion, so it binds large fragments too weakly. A star marks what is adsorbed. Each fragment is alone in its cell on a clean face, where a film that grows is crowded and rough. Energies are electronic, with no zero-point energy unless they say so. The slab is Mo66, with its lowest 30 atoms held, in a cell of 1.11 nm² by 22.5 Å, with a dipole correction. Its k-mesh is 2×2 shifted for structures and 3×3 for energies, which are extrapolated from a Gaussian smearing of 0.2 eV. Each energy had a search for lower electronic states. rev-vdW-DF2's also tested for a magnet, and the other methods have spin only where it found one. Wavenumbers are with the slab held still, so by the reduced mass the stretch of a bond to one of its atoms is too low, by up to about half where that atom is much the lighter. Reactants and products are each at their lowest found, and apart, from runs that aren't among those timed here. Free molecules and solids were relaxed in rev-vdW-DF2 too, in cells and meshes of their own, and each method has one cutoff for them and the slab. Atoms count as bonded within 1.22 times the sum of their covalent radii plus 0.1 Å, and hollows of different stacking aren't told apart.", "search": "The learned potential PET-MAD began 18 scans and 40 guesses with the bonds half made, and refined the lowest, which it also tried at 24 other places. Another learned potential climbed from 32 copies of the lowest tops. DFT tried 1 of the lowest paths, and a lower one may exist. Moves between sites and conformers are taken to be faster than the step. One calculator jumped between all these structures, which is the likely cause of any warning on its trajectory's energy.", "known_errors": ["Against 15 barriers of small molecules on Ru, Rh, Ir and NiAl, derived from measurements (three are those of functionals that match molecular beams, one of them RPBE), the mean absolute error was 0.41 eV (46% of the mean size) in rev-vdW-DF2, 0.50 (55%) in r²SCAN+rVV10, 0.35 (39%) in optB88-vdW and 0.16 (18%) in RPBE. On average rev-vdW-DF2 put the 7 from the gas 0.56 eV (77%) too low, the 5 splittings on the surface 0.29 eV (31%) too low and the 3 recombinations 0.28 eV (22%) too high. In rev-vdW-DF2, 29 differences between them of over 0.2 eV (0.87 on average) were 58% off, and 86% had the right sign. So rev-vdW-DF2 missed our pass mark (0.2 eV and 25%, with differences under 50% off and 85% right in sign). RPBE met it. Trends between faces are barely tested. No measured case had a halogen, a precursor or a large ligand, or was on Mo or a silicide.", "A random 162 steps were searched again on PET-MAD alone, about three times as hard and from another seed. In rev-vdW-DF2 its top was over 0.1 eV lower (about 14% of a typical barrier) in 24, and that much higher in 11. Only 10 of the lower ones were converged saddles that lead to the products, and those were at most 0.5 eV lower.", "As a test of the program alone, VASP made r²SCAN+rVV10 single points on the same structures for 1099 steps of smaller fragments without spin. Its barriers differed from our DFT code's by a mean 0.004 eV (0.6% of their mean size), and by at most 0.03."], "outcome": "The top is a saddle that was converged on DFT's forces, with a negative curvature along its mode. DFT relaxations from its two sides gave the structures before and after it. Those could stop at 0.05 eV/Å, so either may be a shelf and no true minimum.", "top_above_the_reactants_eV": {"rev-vdW-DF2": 0.22, "r²SCAN+rVV10": 0.23, "optB88-vdW": 0.21, "RPBE": 0.23, "range": "0.02 eV, 9% of their mean size (0.02 eV without RPBE)"}, "top_above_the_free_molecule_eV": {"rev-vdW-DF2": -1.69, "r²SCAN+rVV10": -1.8, "optB88-vdW": -1.58, "RPBE": -0.76, "range": "1.04 eV, 71% of their mean size (0.22 eV without RPBE)", "signs": "agree"}, "reaction_energy_eV": {"rev-vdW-DF2": -1.49, "r²SCAN+rVV10": -1.68, "optB88-vdW": -1.53, "RPBE": -1.61, "range": "0.19 eV, 12% of their mean size (0.19 eV without RPBE)", "signs": "agree"}, "rates": {"about": "By transition-state theory, at kT/h over the highest in free energy of the top and the two sides, with no tunnelling, diffusion or count of equivalent paths. Where two fragments meet, a constant is per site, and is to be multiplied by both coverages. The adsorbate's atoms vibrate harmonically on a rigid slab, with imaginary modes and those under 50 cm⁻¹ raised to that, which understates the entropy of what is loosely bound.", "°C": [200, 300, 400], "forward": {"rev-vdW-DF2_zero_point_change_to_the_top_eV": -0.04, "rev-vdW-DF2_prefactor_over_the_top_at_300_°C_per_s": "8.9e+12", "log10_rate_constant_per_s": {"rev-vdW-DF2": [11.0, 11.4, 11.7], "r²SCAN+rVV10": [10.9, 11.3, 11.6], "optB88-vdW": [11.1, 11.5, 11.7], "RPBE": [10.9, 11.3, 11.6], "range": [0.2, 0.2, 0.1], "range_without_RPBE": [0.2, 0.2, 0.1]}}, "backward": {"rev-vdW-DF2_zero_point_change_to_the_top_eV": -0.02, "rev-vdW-DF2_prefactor_over_the_top_at_300_°C_per_s": "6.7e+12", "log10_rate_constant_per_s": {"rev-vdW-DF2": [-5.1, -2.0, 0.3], "r²SCAN+rVV10": [-7.3, -3.8, -1.3], "optB88-vdW": [-5.5, -2.3, 0.0], "RPBE": [-6.6, -3.2, -0.8], "range": [2.2, 1.8, 1.6], "range_without_RPBE": [2.2, 1.8, 1.6]}}, "from_the_gas": {"about": "Of an ideal gas that is trapped at every collision, and then either leaves or takes this step, on 15 sites a nm².", "collisions_per_site_and_s_at_10_Pa": [15000.0, 14000.0, 13000.0], "log10_chance_per_collision": {"rev-vdW-DF2": [0.0, 0.0, 0.0], "r²SCAN+rVV10": [0.0, 0.0, 0.0], "optB88-vdW": [0.0, 0.0, 0.0], "RPBE": [0.0, 0.0, 0.0], "range": [0.0, 0.0, 0.0], "range_without_RPBE": [0.0, 0.0, 0.0]}}}, "in_rev-vdW-DF2": {"apart": {"N2*": "N to 3 Mo (×2)", "N*": "N to 3 Mo"}, "along_the_path": {"before": {"eV_against_the_top_on_the_structures_mesh": -0.22, "parting_N1–N2_Å": 1.39, "bonded": "N to 3 Mo (×2)"}, "top": {"eV_against_the_top_on_the_structures_mesh": 0.0, "parting_N1–N2_Å": 1.72, "bonded": "N to 3 Mo (×2)"}, "after": {"eV_against_the_top_on_the_structures_mesh": -1.01, "parting_N1–N2_Å": 2.63, "bonded": "N to 3 Mo (×2)"}}, "at_the_top": {"bonds_to_the_slab_Å": {"N1–Mo(s)": [2.03, 2.05, 2.13], "N2–Mo(s)": [2.02, 2.07, 2.09]}, "own_bonds_Å": {"N1–N2": 1.72}, "bader_charge_e": -1.84, "bader_charges_e": {"N1": -0.92, "N2": -0.92}, "work_function_eV": {"clean": 4.45, "with_it": 4.57}, "d_band_centre_of_the_bonded_atoms_when_clean_eV": -0.19, "largest_move_of_a_slab_atom_Å": 0.18, "wavenumbers_cm-1": "540i 364 410 463 493 525", "structure_Å": "N1 0.00 0.00 0.55; N2 1.16 1.23 0.23; Mo(s) 0.15 0.61 -1.49; Mo(s) 0.23 -1.94 -0.01; Mo(s) -1.99 -0.05 0.07; Mo(s) 1.04 3.10 -0.64; Mo(s) 2.99 1.11 -0.64"}}, "notes": ["No barrier was sought between the gas and its adsorbed state."], "run_times": ["a search for a fragment's poses with the learned potential PET-MAD (68 atoms): 135 s on 16 vCPUs (AMD EPYC).", "a search for a step's saddles with the learned potential PET-MAD (68 atoms): 405 s on 16 vCPUs (AMD EPYC).", "rev-vdW-DF2 search for a saddle and its ends in our DFT code, with the learned potential PET-MAD choosing the steps (68 atoms): 323 s on 16 vCPUs (AMD EPYC).", "rev-vdW-DF2 relaxation of a slab in our DFT code (66 atoms): 29 s on 16 vCPUs (AMD EPYC).", "rev-vdW-DF2 single point on a slab in our DFT code, with a search for lower electronic states, 3 runs (66 to 68 atoms): 15 to 453 s each on 16 vCPUs (AMD EPYC).", "r²SCAN+rVV10 single point on a slab in our DFT code, with a search for lower electronic states, 2 runs (66 to 68 atoms): 109 to 317 s each on 16 vCPUs (AMD EPYC).", "optB88-vdW single point on a slab in our DFT code, with a search for lower electronic states, 2 runs (66 to 68 atoms): 31 to 70 s each on 16 vCPUs (AMD EPYC).", "RPBE single point on a slab in our DFT code, with a search for lower electronic states, 2 runs (66 to 68 atoms): 29 to 47 s each on 16 vCPUs (AMD EPYC).", "searches for saddles and their ends with a learned potential, and not DFT (68 atoms): 13 s on one shared H100.", "rev-vdW-DF2 force constants of an adsorbate by finite differences in our DFT code (68 atoms): 320 s on 16 vCPUs (AMD EPYC)."]}